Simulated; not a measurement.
{"formula": "Sr2SbO2Se2", "space_group": "C2/m", "property": "orbital make-up of the electronic states", "method": {"name": "r²SCAN, with Löwdin's projections of the states", "program": "our DFT code", "known_error": "In our tests on 61 crystals, our DFT code and VASP agreed within 0.05 eV on a centre and 1 point on a share nine times in ten, but another choice of orbitals often changes a share by 10 to 60% of itself, and typically moves a centre by 0.1 eV, or by 0.3 for an early metal's d and 0.7 for a metal's p."}, "notes": ["Our DFT code projects the states on free atoms' orbitals, made orthogonal by Löwdin's method, and our own script averages over energy, so counts and shares are approximate.", "A shell's centre is the mean energy of the middle 80% of its filled states, over all its element's atoms, and its marks are the means around their 10% and 90% points. Its count includes its share of the bonds, so a formally empty shell has one too.", "What a shell has below the lowest energy that is counted, as in the 2s bands of N, O and F, is left out, so its count can be short.", "Energies are from the Fermi level, and states are counted down to −12 eV, or −17 for Sb 5s. A shell may have gaps between its marks, so its centre is a mean and needn't be a level. Weight in a distant band can pull a mark far out, and the centre too.", "Densities of states are of both spins, and are converged to about 5%, except beside narrow peaks and in dips. Those at the Fermi level are averaged over about 0.1 eV, so beside a steep edge they take in its tail.", "The rest of the states lies in shells that aren't named, such as most elements' outer s, or in no orbital, as between the atoms. Most metals' empty p shells aren't projected on, so their neighbours' counts and shares take in part of that weight.", "The empty d shell of Sr is projected on for the shares, and not for the counts.", "The d shell of Sr is wide enough to take in part of the neighbours' states, so its weight at the Fermi level can be too high.", "These states are calculated without spin–orbit coupling, which would split Sb 5p and Se 4p."], "structure": {"cell": {"a": 12.439, "b": 3.927, "c": 7.376, "beta": 120.74}, "sites": [["Sr", "4i", 0.1944, 0, 0.7472], ["Sb", "2a", 0, 0, 0], ["O", "4i", 0.184, 0, 0.0743], ["Se", "4i", 0.4482, 0, 0.6917]], "relaxed_in": "r²SCAN", "starting_structure": "a calculated one from the Alexandria database"}, "values": {"filled_shells": {"Sb 5s": {"electrons_per_atom": 1.5, "centre_eV": -8.4, "lower_mark_eV": -12.5, "upper_mark_eV": -0.3}, "Sb 5p": {"electrons_per_atom": 1.7, "centre_eV": -4.98, "lower_mark_eV": -5.5, "upper_mark_eV": -3.5}, "O 2p": {"electrons_per_atom": 5.2, "centre_eV": -3.41, "lower_mark_eV": -5.4, "upper_mark_eV": -2.0}, "Se 4p": {"electrons_per_atom": 4.9, "centre_eV": -2.87, "lower_mark_eV": -5.2, "upper_mark_eV": -1.8}}, "states_at_the_fermi_level_per_eV_per_atom": 0.28, "mean_states_per_eV_per_atom_in_ranges_from_the_fermi_level": {"−1.5 to 0 eV": 0.095, "−0.3 to 0 eV": 0.26, "0 to 0.3 eV": 0.32, "0 to 1.5 eV": 0.095}, "shares_at_the_fermi_level_percent": {"Se 4p": 31, "Sb 5s": 27, "O 2p": 24, "Sr 4d": 10, "Sb 5p": 1, "the rest": 7}, "states_at_the_fermi_level_per_eV_per_atom_of_its_element": {"Sr 4d": 0.1, "Sb 5s": 0.53, "Sb 5p": 0.029, "O 2p": 0.24, "Se 4p": 0.31}}, "ground_state": {"method": "r²SCAN", "program": "our DFT code", "energy_above_hull_meV_per_atom": 138, "magnetic_order": "none"}, "notes_on_the_results": {"notes": ["Within 1.5 eV of the Fermi level the density of states, per eV and atom and averaged over about 0.1 eV, is highest (0.34) at +0.15 eV. It stays above half of that from −0.47 to +0.42 eV. Within 1.5 eV of the Fermi level it is lowest (0.000) at +1.20 eV."]}, "run_times": {"this_property": ["Our DFT code, r²SCAN single point with density of states, 2 runs (7 atoms, 10×10×10 k-mesh, 19×19×19 k-mesh for the density of states): 75 to 82 s each on 16 vCPUs (AMD EPYC).", "Of these, the runs added for the analysis of the shells (methods run: r²SCAN) used 20 vCPU-minutes.", "Of these, the runs added for the analysis of the Fermi level (methods run: r²SCAN) used 22 vCPU-minutes.", "A calculation may also rest on runs that weren't added for it."]}}